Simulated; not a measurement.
{"formula": "Ti2NiGa3", "space_group": "Pmm2", "property": "electric field gradients and quadrupole couplings", "method": {"name": "r²SCAN", "program": "our DFT code", "known_error": "In our tests on 74 crystals, 83 quadrupole couplings of various elements lay typically 10% from the measured ones, and within 25% four times in five, though small ones can be far off."}, "notes": ["The gradients are for atoms at rest. Vzz is the tensor's principal value of largest size. A coupling is the size of eQVzz/h, for the isotope's tabulated quadrupole moment Q (Stone, IAEA, INDC(NDS)-0833, 2021). A site's number counts its element's sites in the structure's order.", "The gradient at Ni is less sure than the known error says. In our repeats of gradients over 0.3 × 10²¹ V/m² that passed our other checks, our DFT code's and VASP's sizes differed by over a quarter at 17 of 48 sites of Ni and 12 of 44 of Ir, against 4% of all others."], "caution": "Some of these results are doubtful; see the notes after them.", "values": {"sites": {"Ti1": {"Vzz_1e21_V_per_m2": -5.17, "asymmetry": 0.42, "isotope": "49Ti", "quadrupole_coupling_size_MHz": 30.9, "highest_NQR_line_MHz": 6.5}, "Ti2": {"Vzz_1e21_V_per_m2": -5.66, "asymmetry": 0.42, "isotope": "49Ti", "quadrupole_coupling_size_MHz": 33.8, "highest_NQR_line_MHz": 7.11}, "Ni": {"Vzz_1e21_V_per_m2": 2.99, "asymmetry": 0.33, "isotope": "61Ni", "quadrupole_coupling_size_MHz": 11.7, "highest_NQR_line_MHz": 5.96}, "Ga1": {"Vzz_1e21_V_per_m2": 5.22, "asymmetry": 0.99, "isotope": "69Ga", "quadrupole_coupling_size_MHz": 21.6, "highest_NQR_line_MHz": 12.4}, "Ga2": {"Vzz_1e21_V_per_m2": -8.14, "asymmetry": 0.99, "isotope": "69Ga", "quadrupole_coupling_size_MHz": 33.6, "highest_NQR_line_MHz": 19.4}, "Ga3": {"Vzz_1e21_V_per_m2": 5.27, "asymmetry": 0.21, "Vzz_axis": "along a", "isotope": "69Ga", "quadrupole_coupling_size_MHz": 21.8, "highest_NQR_line_MHz": 11.0}}}, "structure": {"cell": {"a": 2.921, "b": 4.165, "c": 7.194}, "sites": [["Ti", "1a", 0, 0, 0], ["Ti", "1b", 0, 0.5, 0.4931], ["Ni", "1c", 0.5, 0, 0.3256], ["Ga", "1c", 0.5, 0, 0.649], ["Ga", "1d", 0.5, 0.5, 0.1744], ["Ga", "1d", 0.5, 0.5, 0.8315]], "relaxed_in": "r²SCAN", "starting_structure": "a calculated one from the Alexandria database"}, "ground_state": {"method": "r²SCAN", "program": "our DFT code", "energy_above_hull_meV_per_atom": 74, "magnetic_order": "none"}, "notes_on_the_results": {"notes": ["By Löwdin's projections, Ga1's p orbital along the axis of Vzz holds 0.77 electrons, and the two across it 0.87 each on average; Ga2's p orbital along the axis of Vzz holds 1.00 electrons, and the two across it 0.81 each on average; Ga3's p orbital along the axis of Vzz holds 0.76 electrons, and the two across it 0.84 each on average. These counts move charge from anions to cations, so they compare only between sites with like neighbours, and to about 0.03 electron. In our tests an imbalance of under 0.2 electron followed the gradient poorly.", "At Ti1, Ti2 and Ni, a coarser mesh of k-points may change the gradient by up to a quarter, or by 0.04 × 10²¹ V/m² where it is small.", "Where the asymmetry is near 1, Vzz's sign and axis say little."]}, "run_times": {"this_property": ["Our DFT code, r²SCAN single point with electric field gradients (6 atoms, 4,480 k-points): 37 s on 16 vCPUs (AMD EPYC).", "Our DFT code, r²SCAN single point with electric field gradients (6 atoms, 2,112 k-points): 65 s on 4 vCPUs (AMD EPYC).", "Our DFT code, r²SCAN single point (6 atoms, 960 k-points): 26 s on 4 vCPUs (AMD EPYC).", "Together these used 16 vCPU-minutes."]}}